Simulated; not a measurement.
{"formula": "YNi2SbO6", "space_group": "R3", "property": "refractive index and optical absorption", "method": {"name": "r²SCAN+U by independent particles, moved to HSE06's gap, without excitons, local fields, phonons or spin–orbit coupling", "program": "dft", "known_error": "We have no test on magnets, and in our tests on 54 other crystals with direct gaps over 1.2 eV, it missed the refractive index measured below the gap by 3% on average."}, "notes": ["In a magnet one shift for all transitions is crude, and those within an ion's own shell, which colour many such crystals, are missing. If p, d or f levels of Sb form a band edge, spin–orbit coupling mixes them, which can brighten a weak or forbidden transition, though not one that parity forbids.", "The onsets share the error of HSE06's gap. In our tests on 44 magnetic insulators of 3d metals, HSE06 missed the measured gap, mostly an edge of absorption, by 0.7 eV on average, and was usually too wide.", "The remaining notes are on the crystal's structure and ground state.", "In our tests on oxides of divalent Mn or Ni, the gap in r²SCAN with a U was mostly too narrow, by up to 1.8 eV.", "r²SCAN+U can choose the wrong magnetic order, or give one to a crystal that really has none."], "values": {"refractive_index_at_long_wavelengths": 1.99, "electronic_permittivity": 3.96, "refractive_index_at_589_nm": 2.03, "refractive_index_at_589_nm_by_polarisation": {"across c": 2.04, "along c": 2.01}, "birefringence_at_long_wavelengths": 0.025, "birefringence_at_589_nm": 0.026, "abbe_number": 34, "onset_of_direct_absorption_at_1_per_μm_eV": 4.68, "onset_above_band_gap_eV": 0.46, "onset_of_direct_absorption_at_10_per_μm_eV": 4.97, "direct_absorption_at_589_nm_per_μm": 0, "efficiency_of_an_ideal_solar_cell_0.5_μm_thick_by_direct_absorption_percent": 0.0}, "structure": {"cell": {"a": 5.279, "c": 14.329}, "sites": [["Y", "3a", 0, 0, 0], ["Ni", "3a", 0, 0, 0.2065], ["Ni", "3a", 0, 0, 0.7131], ["Sb", "3a", 0, 0, 0.5122], ["O", "9b", 0.0075, 0.3516, 0.7807], ["O", "9b", 0.0625, 0.6958, 0.2723]], "relaxed_in": "r²SCAN+U (U = 2.4 eV on Ni)", "starting_structure": "a calculated one from the Alexandria database"}, "ground_state": {"method": "r²SCAN+U", "program": "dft", "energy_above_hull_meV_per_atom": 39, "magnetic_order": "ferrimagnetic"}, "notes_on_the_results": {"notes": ["Every transition is moved up by 0.99 eV, which makes the least direct gap 4.32 eV, as in HSE06. The band gap in HSE06 is 4.22 eV, and without a phonon or the flip of a spin nothing is absorbed between the two.", "The transition across r²SCAN+U's least direct gap, at Γ, is weak: its Kane energy 2|p|²/m is 0.21 eV, as a mean over polarisations (0.31 across c and 0.00 along c). That is summed over the 2 transitions within about 0.03 eV of the lowest. The first transition at that point whose mean Kane energy is 1 eV or more lies 0.65 eV higher.", "Direct absorption that is under 1 per μm, but can still matter in a thick piece, begins at the least direct gap of 4.32 eV.", "The polarisations' onsets lie close together: their spread, from where one reaches 1 per μm to where all do, is 0.04 eV.", "Up to 11 eV, the mean ε₂, smoothed, has peaks of 3.5 at 6.8 eV and 3.1 at 7.7 eV.", "The remaining notes are on the crystal's structure and ground state.", "Its opposed Ni moments are equal, as in an antiferromagnet, and it counts as ferrimagnetic only because no symmetry relates their sites."]}, "run_times": {"this_property": ["HSE06 single point with band energies (10 atoms, 4×4×4 k-mesh, bands at 3 k-points, spin-polarised): 44 s on 16 vCPUs (AMD EPYC).", "r²SCAN+U single point with independent-particle optics, 2 runs (10 atoms, 7×7×7 k-mesh, spin-polarised): 1.7 min (1 k-point for the optics, 31 empty bands) and 19 min (43 empty bands) on 4 vCPUs (AMD EPYC).", "Together these used 93 vCPU-minutes."]}}